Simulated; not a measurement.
{"property": "hyperfine couplings of a paramagnetic defect, as ESR and ENDOR would see them", "host": "rutile TiO₂", "formula": "TiO2", "defect": "Fe on a site of Ti", "symbol": "Fe_Ti", "charge": 2, "spin_S": "2", "method": "Every coupling is calculated by DFT, and not measured, in the plane-wave PAW program VASP 6.6.1 (a patched build), with the tensors as in Szász, Hornos, Marsman and Gali (Phys. Rev. B 88, 075202). Each is under its method's name: the screened hybrid HSE06; DD-PBE0, an unscreened hybrid with a share of 1/ε∞ = 0.143 of exact exchange (with ε∞ from r²SCAN in our DFT code); the meta-GGA r²SCAN; or the GGA PBEsol. With less exact exchange a trapped carrier tends to spread further. The cell has 144 sites, on r²SCAN's lattice from our DFT code, with the Γ point alone, a cutoff of 400 eV and the PAW files Fe_pv, O and Ti_sv. The starting structure and the spin came from an earlier search over sites, shapes and spins, in r²SCAN and HSE06 in our DFT code. HSE06 relaxed it at that spin, aiming at forces under 0.05 eV/Å. Each method was then made self-consistent at that one structure and spin, from HSE06's orbitals. The contact term includes VASP's perturbative term for the core's polarisation at Fe, O and Ti, which VASP finds with a GGA's potential in every method. No zero-field splitting is given, since this method can't give one for spins on heavier atoms or on separate anions. The calculation is scalar-relativistic, with no spin–orbit coupling, and so has no g shift and no orbital term. It has no vibrations either. Nuclear spins, moments and abundances are from EasySpin's table, after Stone (IAEA INDC(NDS)-0658 and 0650).", "lab_check": "For transition-metal guests' own nuclei, the method missed its check against 28 measured couplings: HSE06's median error in a coupling's size was 39%, with 8 within 30%. DD-PBE0's was 39%, r²SCAN's 51% and PBEsol's 48%. Even the 16 d³ and d⁵ ions of V to Fe, which have little orbital moment, were all too small in size in HSE06, by 30 to 57%. The 5 d⁷ and d⁸ ions of Co, Ni and Cu, whose orbital term is left out, were all too large, by 15 to 216%. For nuclei other than transition-metal guests' own, the method passed its check against 73 measured couplings of 45 centres: HSE06's median error in a coupling's size was 7%, with 65 within 30%. DD-PBE0's was 7%, r²SCAN's 10% and PBEsol's 19%. HSE06's median error in 16 measured quadrupole couplings' sizes was 8%, and 58 of 71 centres had the point group of their source's model. Signs weren't checked, and many of the measured values were read from abstracts or from others' tables. Another 8 measured centres have no finished calculation.", "known_error": "In tests in HSE06 on a few centres, the largest coupling of the atom with the most spin changed by up to 7% in a cell twice as large (5 centres, in SiC, AlN, Si₃N₄ and HfO₂), by up to 3% with a higher cutoff and finer grids (9 centres), and by under 1% when relaxed further (10). In the first two of those tests, weaker couplings changed by up to 11% and 6%. All of those were at the Γ point. For five more centres in smaller cells of InGaZnO₄, In₂O₃ and ZnO, three of them at a mean-value point, the higher cutoff and finer grids changed none by over 4%. In narrower gaps the spin reaches further, and the errors are larger: for Se⁺ in Si, in PBEsol, 512 sites on a mesh changed the nearest Si's coupling by about 20%, and a weaker one by over a factor of two. Each PAW file was tested on a few small radicals or free ions, against all-electron X2C in PySCF in the same functional, with the coupling's operator by our own code. Each isotope below has VASP's error in a for the worst test with s-like spin, and for the worst with pure p or d spin, whose a comes from polarisation alone, where there was such a test. Those errors are percentages of the all-electron HSE06 value, and a positive one lies on the side away from zero. With p or d spin, much of r²SCAN's and PBEsol's difference from HSE06 in a is this error in the core's treatment, so b and the atoms' spins compare the functionals more fairly. The field gradients weren't tested in that way. Quadrupole couplings of B, Zn, Ga, Ge and In may be somewhat off. Searching 47 defects again, with three times the random moves, found a state that was over 0.1 eV lower at 5 of their 154 stable charges (3%), all in oxides.", "definitions": "Couplings are for H = S·A·I, with the state's whole spin S, and include the sign of the isotope's magnetic moment. The isotropic part a is the contact term. The axial part b is half of the dipolar principal value of largest size, so an axial tensor has a + 2b along its axis and a − b across it. At g = 2, 28.0 MHz splits a line by 1 mT. Vzz is the electric field gradient's principal value of largest size, and η is |Vxx − Vyy|/|Vzz|. In the methods other than HSE06, b and Vzz are from the principal values whose axes lie nearest to HSE06's. An atom's spin is the net spin, in electrons, of all the space that is nearer to it than to any other atom, so a vacancy's is shared among its neighbours. The parts by angular momentum are those within its PAW sphere, which misses much of a diffuse orbital and can take in some of a neighbour's. Places are in Å from the defect's middle. They and the axes are in the Cartesian frame of the primitive cell below. A small v is a vacancy.", "notes": ["Another state, with S = 3, was relaxed too, and in HSE06 lies 0.12 eV above this one.", "Spin lies in the d shell of Fe. Except in high-spin d⁵ and octahedral d³, the missing orbital term can change its couplings by up to a factor of three, or even their sign."], "structure_in_HSE06": {"in_words": "One Fe lies on a 6-fold site of Ti, with 6 O at 1.76 to 1.91 Å.", "atoms_as_element_x_y_z_spin": ["Fe 0.00 0.00 0.00 2.54", "O -0.80 0.90 -1.28 0.25", "O 0.90 -0.80 -1.29 0.25", "O -1.30 -1.31 0.06 -0.04", "O 1.34 1.34 0.05 0.82", "O -0.82 0.91 1.45 0.04", "O 0.92 -0.83 1.46 0.04"]}, "spin_on_all_atoms_by_element": {"HSE06": {"Fe": 2.54, "O": 1.51, "Ti": -0.05}, "DD-PBE0": {"Fe": 2.35, "O": 1.71, "Ti": -0.06}, "r²SCAN": {"Fe": 2.33, "O": 1.74, "Ti": -0.07}, "PBEsol": {"Fe": 2.17, "O": 1.88, "Ti": -0.06}}, "isotopes": {"⁵⁷Fe": {"I": "1/2", "γ/2π_MHz/T": 1.379, "natural_abundance_percent": 2.119, "tests_on_radicals": {"with pure d spin": {"all_electron_a_in_HSE06_MHz": -40.0, "VASP's_error_percent": {"HSE06": -3, "r²SCAN": 23, "PBEsol": 2}}}}, "¹⁷O": {"I": "5/2", "γ/2π_MHz/T": -5.774, "Q_barn": -0.0256, "natural_abundance_percent": 0.038, "tests_on_radicals": {"with s-like spin": {"all_electron_a_in_HSE06_MHz": -275, "VASP's_error_percent": {"HSE06": 3, "r²SCAN": 15, "PBEsol": 6}}, "with pure p spin": {"all_electron_a_in_HSE06_MHz": -58.8, "VASP's_error_percent": {"HSE06": 5, "r²SCAN": 69, "PBEsol": 19}}, "VASP's_error_in_b_in_HSE06_percent": 2}}, "⁴⁷Ti": {"I": "5/2", "γ/2π_MHz/T": -2.404, "Q_barn": 0.302, "natural_abundance_percent": 7.44, "tests_on_radicals": {"with pure d spin": {"all_electron_a_in_HSE06_MHz": 54.8, "VASP's_error_percent": {"HSE06": 21, "r²SCAN": -7}}, "with s-like spin": {"all_electron_a_in_HSE06_MHz": -40.1, "VASP's_error_percent": {"HSE06": -18, "r²SCAN": 28, "PBEsol": -20}}, "VASP's_error_in_b_in_HSE06_percent": 6}}}, "about_the_shells": "No symmetry was imposed on the runs. The approximate point group has those of the crystal's operations that keep the nearby atoms within 0.07 Å (0.2 Å in a flexible network, if its bonds match), and the main spins and their couplings within 15%, in HSE06 or on a mesh if one was run. Spins and tensors are averaged over it, since the supercell and its k-point often have less symmetry than the defect. Where they split like nuclei by more than that, the group found is too low. A shell is the nuclei of one element that lie about as far from the defect's middle and whose principal values match within about 5% of the largest, by symmetry or by chance. Its values are their mean, and its place, neighbours and axis are those of one of them. Only the defect's own atoms, those with the most spin and the most strongly coupled are given, and none that lies nearly as close to the defect's image in the next cell. The values are for one frozen structure, whose spin can be gathered on fewer atoms than ESR finds. A real centre that hops or tunnels between like distortions shows their average, and one on another of the host's sites may differ.", "approximate_point_group": "Cs", "shells": [{"nucleus": "⁵⁷Fe", "count": 1, "role": "the defect's own and the one with the most spin in HSE06", "place_Å": "0.00 0.00 0.00", "neighbours": "6 O at 1.76 to 1.91 Å", "spin_on_each_atom": {"HSE06": 2.54, "DD-PBE0": 2.349, "r²SCAN": 2.332, "PBEsol": 2.173}, "spin_in_its_sphere_in_HSE06": {"s": 0.008, "p": 0.015, "d": 2.492}, "isotropic_a_MHz": {"HSE06": -12.2, "DD-PBE0": -11.8, "r²SCAN": -10.5, "PBEsol": -10.8}, "core's_part_of_a_in_HSE06_MHz": -21.4, "axial_b_MHz": {"HSE06": -0.88, "DD-PBE0": -0.87, "r²SCAN": -0.69, "PBEsol": -0.62}, "principal_values_in_HSE06_MHz": [-13.9, -12.1, -10.5]}, {"nucleus": "¹⁷O", "count": 1, "place_Å": "1.34 1.34 0.05", "from_the_nearest_atom_with_the_most_spin_Å": 1.9, "neighbours": "1 Fe at 1.90 Å and 2 Ti at 2.21 to 2.23 Å", "spin_on_each_atom": {"HSE06": 0.819, "DD-PBE0": 0.734, "r²SCAN": 0.678, "PBEsol": 0.479}, "spin_in_its_sphere_in_HSE06": {"s": 0.013, "p": 0.663}, "isotropic_a_MHz": {"HSE06": -15.0, "DD-PBE0": -11.2, "r²SCAN": -22.2, "PBEsol": -5.47}, "core's_part_of_a_in_HSE06_MHz": 26.6, "axial_b_MHz": {"HSE06": -31.4, "DD-PBE0": -28.3, "r²SCAN": -26.2, "PBEsol": -17.8}, "principal_values_in_HSE06_MHz": [-77.9, 17.5, 15.3], "axis_of_b_in_HSE06": "-0.71 0.71 0.00", "quadrupole_coupling_eQVzz/h_MHz": {"HSE06": -11.6, "DD-PBE0": -9.57, "r²SCAN": -8.18, "PBEsol": -3.18}, "η_in_HSE06": 0.78}, {"nucleus": "¹⁷O", "count": 2, "place_Å": "-0.80 0.90 -1.28", "from_the_nearest_atom_with_the_most_spin_Å": 1.76, "neighbours": "1 Fe at 1.76 Å and 2 Ti at 2.08 to 2.18 Å", "spin_on_each_atom": {"HSE06": 0.251, "DD-PBE0": 0.296, "r²SCAN": 0.282, "PBEsol": 0.287}, "spin_in_its_sphere_in_HSE06": {"s": 0.005, "p": 0.209}, "isotropic_a_MHz": {"HSE06": -8.12, "DD-PBE0": -6.33, "r²SCAN": -10.1, "PBEsol": -3.57}, "core's_part_of_a_in_HSE06_MHz": 8.94, "axial_b_MHz": {"HSE06": -11.0, "DD-PBE0": -10.7, "r²SCAN": -9.67, "PBEsol": -8.32}, "principal_values_in_HSE06_MHz": [-30.1, 9.48, -3.76], "axis_of_b_in_HSE06": "0.74 0.65 0.16", "quadrupole_coupling_eQVzz/h_MHz": {"HSE06": -5.04, "DD-PBE0": -4.34, "r²SCAN": -4.47, "PBEsol": -3.92}, "η_in_HSE06": 0.36}, {"nucleus": "¹⁷O", "count": 1, "place_Å": "-1.30 -1.31 0.06", "from_the_nearest_atom_with_the_most_spin_Å": 1.85, "neighbours": "1 Fe at 1.85 Å and 2 Ti at 1.97 to 1.99 Å", "spin_on_each_atom": {"HSE06": -0.038, "DD-PBE0": 0.004, "r²SCAN": 0.019, "PBEsol": 0.058}, "spin_in_its_sphere_in_HSE06": {"s": -0.001, "p": -0.037}, "isotropic_a_MHz": {"HSE06": 1.63, "DD-PBE0": 0.61, "r²SCAN": -0.41, "PBEsol": -0.41}, "core's_part_of_a_in_HSE06_MHz": -1.34, "axial_b_MHz": {"HSE06": 3.71, "DD-PBE0": 2.76, "r²SCAN": 2.58, "PBEsol": 2.14}, "principal_values_in_HSE06_MHz": [9.06, -3.05, -1.12], "axis_of_b_in_HSE06": "0.70 0.70 -0.14", "quadrupole_coupling_eQVzz/h_MHz": {"HSE06": -6.83, "DD-PBE0": -5.95, "r²SCAN": -5.54, "PBEsol": -4.45}, "η_in_HSE06": 0.36}, {"nucleus": "¹⁷O", "count": 2, "place_Å": "-0.82 0.91 1.45", "from_the_nearest_atom_with_the_most_spin_Å": 1.9, "neighbours": "1 Fe at 1.90 Å and 2 Ti at 1.95 to 2.00 Å", "spin_on_each_atom": {"HSE06": 0.041, "DD-PBE0": 0.067, "r²SCAN": 0.077, "PBEsol": 0.086}, "spin_in_its_sphere_in_HSE06": {"s": 0.001, "p": 0.033}, "isotropic_a_MHz": {"HSE06": -2.55, "DD-PBE0": -1.96, "r²SCAN": -3.38, "PBEsol": -1.08}, "core's_part_of_a_in_HSE06_MHz": 1.47, "axial_b_MHz": {"HSE06": 3.24, "DD-PBE0": 3.07, "r²SCAN": 2.95, "PBEsol": 2.72}, "principal_values_in_HSE06_MHz": [-8.98, 3.92, -2.59], "quadrupole_coupling_eQVzz/h_MHz": {"HSE06": -4.72, "DD-PBE0": -4.24, "r²SCAN": -4.02, "PBEsol": -3.46}, "η_in_HSE06": 0.5}, {"nucleus": "¹⁷O", "count": 2, "place_Å": "0.96 3.73 -1.39", "from_the_nearest_atom_with_the_most_spin_Å": 4.09, "neighbours": "3 Ti at 1.91 to 2.01 Å", "spin_on_each_atom": {"HSE06": 0.019, "DD-PBE0": 0.024, "r²SCAN": 0.026, "PBEsol": 0.029}, "spin_in_its_sphere_in_HSE06": {"s": 0.001, "p": 0.018}, "isotropic_a_MHz": {"HSE06": -1.0, "DD-PBE0": -0.89, "r²SCAN": -1.27, "PBEsol": -0.66}, "core's_part_of_a_in_HSE06_MHz": 0.71, "axial_b_MHz": {"HSE06": -0.99, "DD-PBE0": -1.15, "r²SCAN": -1.22, "PBEsol": -1.21}, "principal_values_in_HSE06_MHz": [-2.98, -0.05, 0.02], "axis_of_b_in_HSE06": "0.20 0.89 -0.40", "quadrupole_coupling_eQVzz/h_MHz": {"HSE06": 1.69, "DD-PBE0": 1.38, "r²SCAN": 1.24, "PBEsol": 0.8}, "η_in_HSE06": 0.9}, {"nucleus": "⁴⁷Ti", "count": 1, "place_Å": "0.11 0.09 -2.97", "from_the_nearest_atom_with_the_most_spin_Å": 2.98, "neighbours": "6 O at 1.86 to 2.08 Å", "spin_on_each_atom": {"HSE06": -0.005, "DD-PBE0": -0.004, "r²SCAN": -0.004, "PBEsol": 0.005}, "spin_in_its_sphere_in_HSE06": {"s": 0.002, "p": 0.002, "d": -0.009}, "isotropic_a_MHz": {"HSE06": -1.93, "DD-PBE0": -2.11, "r²SCAN": -2.25, "PBEsol": -2.48}, "core's_part_of_a_in_HSE06_MHz": -0.13, "axial_b_MHz": {"HSE06": -0.42, "DD-PBE0": -0.47, "r²SCAN": -0.48, "PBEsol": -0.57}, "principal_values_in_HSE06_MHz": [-2.77, -1.63, -1.4], "axis_of_b_in_HSE06": "-0.01 -0.01 1.00", "quadrupole_coupling_eQVzz/h_MHz": {"HSE06": 17.4, "DD-PBE0": 16.4, "r²SCAN": 16.3, "PBEsol": 14.0}, "η_in_HSE06": 0.71}, {"nucleus": "¹⁷O", "count": 2, "place_Å": "0.96 3.73 1.53", "from_the_nearest_atom_with_the_most_spin_Å": 4.14, "neighbours": "3 Ti at 1.94 to 1.98 Å", "spin_on_each_atom": {"HSE06": 0.017, "DD-PBE0": 0.021, "r²SCAN": 0.024, "PBEsol": 0.025}, "spin_in_its_sphere_in_HSE06": {"s": 0.001, "p": 0.015}, "isotropic_a_MHz": {"HSE06": -0.94, "DD-PBE0": -0.83, "r²SCAN": -1.16, "PBEsol": -0.58}, "core's_part_of_a_in_HSE06_MHz": 0.64, "axial_b_MHz": {"HSE06": -0.91, "DD-PBE0": -1.05, "r²SCAN": -1.12, "PBEsol": -1.1}, "principal_values_in_HSE06_MHz": [-2.76, -0.06, 0.0], "axis_of_b_in_HSE06": "0.19 0.89 0.42", "quadrupole_coupling_eQVzz/h_MHz": {"HSE06": 1.71, "DD-PBE0": 1.41, "r²SCAN": 1.27, "PBEsol": 0.85}, "η_in_HSE06": 0.89}], "agreement_between_methods": {"about": "Each is against HSE06. The overlap is 1 − Σ|s − s′|/Σ(|s| + |s′|) over all atoms, and is 1 where their spins are the same. The counts and the mean are over the shells above that have a principal value of 5 MHz or more in HSE06, and the mean is of the changes' sizes, in the principal value whose axis lies nearest to that of HSE06's largest.", "DD-PBE0": {"overlap_of_the_atoms'_spins": 0.93, "shells_with_the_same_sign_of_a": "5 of 5", "same_strongest_shell": true, "mean_change_in_the_largest_principal_value_percent": 12}, "r²SCAN": {"overlap_of_the_atoms'_spins": 0.91, "shells_with_the_same_sign_of_a": "4 of 5", "same_strongest_shell": true, "mean_change_in_the_largest_principal_value_percent": 16}, "PBEsol": {"overlap_of_the_atoms'_spins": 0.82, "shells_with_the_same_sign_of_a": "4 of 5", "same_strongest_shell": true, "mean_change_in_the_largest_principal_value_percent": 34}}, "host_crystal": {"space_group": "P4_2/mnm", "primitive_cell_Å": ["0.0000 0.0000 2.9532", "4.5962 0.0000 0.0000", "0.0000 4.5962 0.0000"], "supercell_matrix": [[3, 0, 2], [-3, 2, 0], [-3, 0, 2]], "nearest_image_Å": 12.8}, "run_times": ["a rough start in PBEsol or PBEsol+U, an HSE06 relaxation, and the couplings in HSE06 and then in the three other methods, in VASP (144 atoms): 14,364 s on 16 vCPUs (AMD EPYC).", "a rough start in PBEsol or PBEsol+U and an HSE06 relaxation of the other state, in VASP (144 atoms): 5,377 s on 16 vCPUs (AMD EPYC)."]}